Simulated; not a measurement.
{"formula": "HfO2", "space_group": "Pca2_1", "property": "point defect", "of": {"defect": "Pb on Hf's site"}, "method": {"name": "HSE06 supercell at one k-point, with the atoms relaxed from where r²SCAN left them after a search in PBEsol, and corrected for its size, with r²SCAN's changes of energy in a larger supercell of 192 atoms", "program": "VASP 6.6.1, with our DFT code for the band gap and the permittivities, and pydefect 0.10.1 for the correction", "known_error": "This sort of defect wasn't checked systematically, but donors' levels deeper than 0.1 eV were 0.3 eV from measured ones on average, and anion vacancies' 0.5 eV; those tests had no larger supercell and no relaxation in the hybrid. This method failed a later check on impurities of many sorts, though it would have passed without the cases in Ge. It missed 11 of 52 measured levels, and we allowed at most a fifth. With each missed one put at a band edge, it was off by 17% of the gap on average, and a guess of mid-gap by 24%. That leaves out 54 more, which it hadn't settled or hadn't been run for. Of the 33 in hosts other than Ge it missed 2, and was off by 9%, against that guess's 24%."}, "notes": ["Charges from +2 to −2 were calculated, in a supercell of 96 atoms whose images lie 10.5 Å apart. There, at one mean-value k-point, away from Γ, VASP relaxed 45 defect structures with PBEsol, and then, with r²SCAN, the best at each charge that the defect held. A relaxation stops, often at its first step in the second functional, once it is predicted to gain under 4 meV more in the first or 8 meV in the second, and that gain is counted. One that runs out of steps may have up to 50 meV left. The size correction (after Kumagai and Oba) uses a static permittivity of 19 to 24 by axis.", "Spin–orbit coupling is left out, and could move a level in the 6p shell of Pb by half an eV or more, though hardly one in its 6s shell.", "An electron that might trap itself beside it wasn't sought. This Pb has no valence electron left to give once the defect's charge is 0, so at +2 the further holes are on the host's atoms. Only the nearest neighbours are listed, so longer bonds may be left out.", "The remaining notes are on the crystal's structure and ground state.", "The gap in r²SCAN is typically 20 to 30% too narrow, by our tests."], "caution": "Some of these results are doubtful; see the notes after them.", "structure": {"cell": {"a": 5.247, "b": 5.031, "c": 5.06}, "sites": [["Hf", "4a", 0.0325, 0.233, 0], ["O", "4a", 0.133, 0.43, 0.3602], ["O", "4a", 0.2321, 0.9611, 0.7499]], "relaxed_in": "r²SCAN", "starting_structure": "a calculated one from the Materials Project"}, "values": {"host_band_gap_eV": 6.08, "stable_charges": null, "transition_levels": [{"charges": "+2/0", "above_valence_band_eV": null, "below_conduction_band_eV": null}, {"charges": "0/-2", "above_valence_band_eV": 3.02, "below_conduction_band_eV": 3.06}]}, "ground_state": {"method": "r²SCAN", "program": "our DFT code", "energy_above_hull_meV_per_atom": 20, "magnetic_order": "none"}, "notes_on_the_results": {"notes": ["VASP then relaxed the perfect cell and six of the defect's structures in HSE06, on the same lattice. The perfect cell's atoms moved by up to 0.01 Å, which gained 0.02 eV, and the defect's structures were given the same moves beforehand. The valence-band top is the perfect cell's highest level, moved by r²SCAN's step from its k-point to the true top, and the gap of 6.1 eV is HSE06's by our DFT code. These values leave out spin–orbit coupling, which narrows the ground state's gap by 0.05 eV.", "The study in r²SCAN has these doubts. A hole traps itself beside it by 0.57 eV, and in the perfect crystal by 0.57 eV, so the defect hardly binds it, and the energy and levels at a charge of +1 aren't counted. The hybrid started only from its structures, so a level beside a charge of +1 isn't settled here either.", "With r²SCAN, VASP also relaxed the states that are stable or nearly so in a larger supercell, of 192 atoms whose images lie 14.3 Å apart, and corrected them likewise. That changed their energies by +0.02 eV at +2, +0.03 eV at +1, −0.01 eV at 0, −0.03 eV at −1 and −0.09 eV at −2. HSE06 wasn't run in that cell, and its energies at those charges are given the same changes.", "As the Fermi level rises through the gap, the defect's charge seems to go from +2 to 0, then −2. (+2/0) isn't settled, and came out 0.39 eV above the valence-band top and 5.69 eV below the conduction-band bottom. It takes more than one electron at once, but there the charge +1 lies 0.06 eV higher, so near that a negative U isn't shown. (0/−2) lies 3.02 eV above the valence-band top and 3.06 eV below the conduction-band bottom. It takes more than one electron at once (negative U), and there the charge −1 lies 0.15 eV higher.", "Counting from the valence-band top, the study from r²SCAN's energies, in the same gap, has (+1/0) at 0.57 eV; (0/−2) at 2.98 eV. That study's energy at a charge of +1 isn't plain r²SCAN's, whose self-interaction tends to spread a carrier. The trapped hole's energy is taken from its orbital, as calculated in the same structure without that carrier. Not all of that study's levels are settled.", "At a charge of 0, it has 7 O at 2.08 to 2.40 Å, where Hf had 7 O at 2.03 to 2.25 Å. At a charge of −2, it has 7 O at 2.25 to 2.54 Å, where Hf had 7 O at 2.03 to 2.25 Å. At a charge of +2, it has 6 O at 2.03 to 2.24 Å, where Hf had 7 O at 2.03 to 2.25 Å (of which 1 O is now 2.53 Å away), and lies 0.3 Å off the site, and one O atom has moved 1.1 Å off its site, and two O have formed a bond of 1.46 Å.", "The defect's own relaxation in HSE06 gained 0.07 eV at +2, 0.02 eV at +1, 0.02 eV at 0, 0.01 eV at −1 and 0.01 eV at −2. With self-interaction taken out, the study in r²SCAN traps a hole 0.57 eV from the valence-band top, at a charge of +1. Methods can differ by half an eV or more on such a carrier, even on one structure.", "The following capture's numbers are only for information, and aren't settled, since one of its two states isn't counted as stable. At a charge of −1 the defect can capture a hole from the valence-band top, which frees 3.17 eV. The atoms then move, by 1.9 amu^½ Å in mass-weighted distance, and give 1.13 eV to phonons, so the emission peaks at 2.04 eV. Of that relaxation, 0.31 eV is the correction for the cell's size, mostly for the ions' polarisation beyond it. The motion and its forces are only those within the cell. By the forces that set off that motion, the phonons' mean energy is 64 meV, and so the Huang–Rhys factor is 18. That makes the band 0.63 eV wide at half its height in the cold, and 0.69 eV at 300 K. The two states' parabolas cross 0.92 eV up, which is the classical barrier to capture without light. Any error in HSE06's gap passes into these energies. This capture is at the level (0/−1), 3.17 eV above the valence-band top and 2.91 eV below the conduction-band bottom. That isn't among the levels above, since the state at a charge of −1 misses being stable by 0.15 eV where it comes nearest. In that state, with one unpaired electron and 38% of the atoms' spin on one Pb, it has 7 O at 2.16 to 2.48 Å, where Hf had 7 O at 2.03 to 2.25 Å.", "HSE06 often makes so wide a gap too narrow, by a few tenths of an eV or, in the widest, by over 2 eV, so levels may lie further from one edge or both than is given, and one just inside the true gap may be missed.", "This defect has no settled list of stable charges in HSE06 or DD-RSH-CAM, so the functionals aren't compared on those, or on whether it has donor or acceptor levels. The one level that can be compared is (0/−2): r²SCAN, HSE06 and DD-RSH-CAM put it 49%, 50% and 51% of the way up their gaps, and differ by 2% of the gap. Levels that aren't settled in HSE06 or DD-RSH-CAM are left out of this comparison, and the functionals may differ more on those. These results aren't independent: each hybrid starts from r²SCAN's structures and spins and tries no other charge, and r²SCAN takes HSE06's band edges.", "Across a series of dopants on Hf's site in this crystal, r²SCAN, HSE06 and DD-RSH-CAM mostly agree on the trend of the levels that all three give as values. Among 10 dopants, 29 pairs of those levels have the same charges and lie at least 5% of the gap apart in some functional, and all three put 26 of these pairs in the same order. That leaves out any level that one of them doesn't settle, on which they may agree less. On whether a dopant can turn positive, negative, both or neither anywhere in the gap, they agree for 10 of the 10 whose stable charges all three give.", "The remaining notes are on the crystal's structure and ground state.", "The crystal lies 20 meV per atom above another structure of this formula, a measured one (COD 1528988) in space group P2_1/c."]}, "run_times": {"this_property": ["Our DFT code, r²SCAN single point (12 atoms, 96 k-points): 13 s on 4 vCPUs (AMD EPYC).", "Our DFT code, HSE06 single point with band energies (12 atoms, 36 k-points, bands at 10 k-points): 60 s on 16 vCPUs (AMD EPYC).", "Our DFT code, r²SCAN single point with band energies (12 atoms, 128 k-points, bands at 4 k-points): 17 s on 4 vCPUs (AMD EPYC).", "Our DFT code, r²SCAN DFPT Γ-point phonons, permittivity and Born charges with their ground state (12 atoms, 96 k-points, further k-points of its own for the field's response): 32 s on 16 vCPUs (AMD EPYC).", "pydefect, finite-size charge corrections, 62 runs: 2 to 5 s each on 4 vCPUs, summing to 2.3 min.", "Its runs, timed or not, include those on the perfect crystal, and the semilocal search for the defect's structures."]}}